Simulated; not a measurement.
{"formula": "LaMgTl", "space_group": "P-62m", "property": "Bader charges", "method": {"name": "r²SCAN, with Bader's analysis of the density", "program": "our DFT code", "known_error": "In our tests on over 100 crystals, our DFT code's and VASP's mean charges of an element differed by 0.01 e in the median, and by about 0.3 e at most, in perchlorates, where our DFT code's match a calculation with all the electrons."}, "notes": ["Sites are numbered by element in the order of the structure's list, and are given only where an element's atoms differ by 0.05 e or more.", "A Bader charge is not an oxidation state: in a salt it's usually smaller, and in an alloy it also counts how the atoms share the space.", "Our own script averages the atoms' charges, and gives any maximum of the density on a bond between two like atoms of a non-metal or metalloid to those atoms.", "Electrons between the atoms, as in an electride, count as an atom's unless the density has a maximum there.", "The values leave out spin–orbit coupling."], "caution": "The crystal's structure or ground state is in some doubt; see the notes after the results.", "values": {"mean_charges_e": {"La": 1.33, "Mg": 1.22, "Tl": -2.55}, "charges_of_unlike_sites_e": {"Tl1": -2.85, "Tl2": -2.41}, "mean_basin_volumes_Å3": {"La": 26.5, "Mg": 10.9, "Tl": 48.5}}, "structure": {"cell": {"a": 7.854, "c": 4.826}, "sites": [["La", "3f", 0.4251, 0, 0], ["Mg", "3g", 0.7587, 0, 0.5], ["Tl", "1a", 0, 0, 0], ["Tl", "2d", "1/3", "2/3", 0.5]], "relaxed_in": "r²SCAN", "starting_structure": "a measured one from the Crystallography Open Database"}, "ground_state": {"method": "r²SCAN", "program": "our DFT code", "energy_above_hull_meV_per_atom": 0, "magnetic_order": "none"}, "notes_on_the_results": {"notes": ["The remaining notes are on the crystal's structure and ground state.", "Learned potentials relaxed some other structures of this formula and put them higher, and DFT didn't calculate them, so one may still be lower.", "The ground state's bands, in r²SCAN, touch or overlap only slightly, and that functional can close a real gap.", "Spin–orbit coupling takes the ground state's density of states at the Fermi level from 0.08 to 0.11 per eV per atom."]}, "run_times": {"this_property": ["Our DFT code, r²SCAN single point with Bader charges (9 atoms, 490 k-points): 34 s on 4 vCPUs (AMD EPYC)."]}}